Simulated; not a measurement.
{"formula": "Cu3Sn", "space_group": "P6_3/mmc", "property": "lattice thermal conductivity", "of": {"temperature_K": 600}, "method": {"name": "the phonons' Boltzmann equation with three-phonon, four-phonon and isotope scattering but none by electrons, and wave-like tunnelling between branches, on forces from r²SCAN", "program": "The DFT code, phono3py 4.13 and FourPhonon 1.3, with our own scripts for the force constants", "known_error": "In our tests near 300 K, some in PBEsol, crystals that were too anharmonic for this method or had imaginary modes came out at 0.3 to 4 times the measured value."}, "notes": ["In r²SCAN the crystal has no gap, or one of under 0.1 eV. Heat that electrons carry, which is most of a good metal's, is left out, and so is their scattering of phonons. In our test, InAs, InSb and black phosphorus, whose calculated gaps are under 0.1 eV, came within 13% of their measured conductivities. Cu, TiC and θ-TaN came within 15% of the lattice's part in published calculations that have that scattering, but W was 4 times as high. Al was about 2 to 3.5 times as high as published even without it. TiN, HfN, TaC and NbC, which were checked for their high values, were 4 to 9 times as high as published lattice parts.", "The supercells' electrons are smeared by 0.2 eV, which weakens any anomaly that comes from the Fermi surface.", "Wavevectors q are in the reciprocal axes of the conventional cell.", "The values leave out spin–orbit coupling.", "The remaining notes are on the crystal's structure and ground state.", "r²SCAN puts grey tin, the reference for Sn, about 0.1 eV per atom too far below white tin, the metal (against the real difference in Mehl et al., arXiv:2010.07168). So a metal's formation energy can be about 0.1 eV too high for each Sn atom, as our fit to measured intermetallics also finds, with a wide scatter. That changes its energy above the hull only where elemental Sn is a competing phase."], "caution": "Some of these results are doubtful; see the notes after them.", "structure": {"cell": {"a": 5.512, "c": 4.27}, "sites": [["Cu", "6h", 0.8446, 0.6892, 0.25], ["Sn", "2c", "1/3", "2/3", 0.25]], "relaxed_in": "r²SCAN", "starting_structure": "a calculated one from the Materials Project"}, "values": {"conductivity_W_per_m_K": null}, "ground_state": {"method": "r²SCAN", "program": "dft", "energy_above_hull_meV_per_atom": 26, "magnetic_order": "none"}, "notes_on_the_results": {"notes": ["The conductivity isn't settled, since in displacements as large as thermal motion's at 600 K the cubic forces are 32.5% of the harmonic ones, and we trust force constants of the lattice at rest only up to 30%. The fitted force constants give no imaginary phonon.", "Its phonons' widths are on average 13.1% of their frequencies, where we trust this perturbation theory only up to 8%. The solution itself came to 1.03 W/(m K), as a mean over directions. That and the figures below may be far off, and count as no values. In our tests, crystals that were too anharmonic mostly came out at 0.4 to 0.9 times their measured conductivities, but CuI at 4 times. The force constants were fitted to the forces in 78 randomly displaced supercells, without the long-range forces of Born charges, which need a gap.", "By direction, the solution came to 0.84 W/(m K) in the plane of a and b, and 1.40 along c.", "The heat capacity is 2.92 MJ/(m³ K). In displacements as large as classical thermal motion's, the cubic forces are 33% of the harmonic ones. The strongest bonds set that figure, which says little of a loosely held atom. Over all the modes, most of which carry little heat, the phonons' widths are on average 13.1% of their frequencies. Four-phonon collisions make 25% of the scattering of those that carry the heat.", "Half of the heat is carried by phonons below 49 cm⁻¹, and nine tenths below 148, in a spectrum that reaches 220. Half is carried by free paths of over 4.0 nm, in modes that hold 0.79% of the heat capacity. Half is carried by phonons that are faster than 2.0 km/s, and half by those that live longer than 1.7 ps. These medians follow whichever modes still carry the heat, so more scattering can raise them.", "By frequency, in steps of 20 cm⁻¹ from zero, the shares of the heat are 15, 22, 21, 10, 6, 6, 8, 6 and 3%, with 3% above 180. By branch, counted from the lowest at each wavevector, the first 6 carry 16, 22, 31, 2, 2 and 2%, and the other 18 together 26%.", "These are the 8 modes with the largest shares of the heat on this mesh of 1,573 wavevectors, each with its number of equivalent wavevectors, its frequency, speed and lifetime, and their joint share: branch 3 at q = (1/11, 0, 1/13), ×12, 41 cm⁻¹, 4.6 km/s, 5.5 ps, 7.4%; branch 3 at q = (1/11, 0, 0), ×6, 27 cm⁻¹, 4.1 km/s, 10 ps, 6.3%; branch 3 at q = (0, 0, 1/13), ×2, 30 cm⁻¹, 4.9 km/s, 13 ps, 4.0%; branch 2 at q = (1/11, 0, 0), ×6, 16 cm⁻¹, 2.4 km/s, 16 ps, 3.5%; branch 2 at q = (1/11, 0, 1/13), ×12, 20 cm⁻¹, 2.1 km/s, 11 ps, 3.2%; branch 1 at q = (1/11, 0, 1/13), ×12, 20 cm⁻¹, 2.2 km/s, 9.4 ps, 3.0%; branch 1 at q = (1/11, 0, 0), ×6, 12 cm⁻¹, 1.9 km/s, 18 ps, 2.3%; branch 3 at q = (1/11, 1/11, 1/13), ×12, 54 cm⁻¹, 4.0 km/s, 2.6 ps, 2.1%. The modes nearest Γ also stand for the longer waves that the mesh misses, so their shares, and those of the lowest frequencies, depend on the mesh. The four-phonon rates are sampled at random, so the lifetime and share of a mode that is scattered mostly that way can be far off.", "It would be 24% higher without four-phonon scattering, the same with one isotope of each element, and the same by relaxation times, which treat every collision as resisting the flow. Tunnelling between modes gives 33% of it, or 0.34 W/(m K), which is left out of the shares of the heat above. Tunnelling isn't calculated again for any figure in grains, with one isotope or without four-phonon scattering. Our own correction for the longest sound waves, which phono3py's mesh samples poorly, gives 9% of the conductivity. In grains of 100 nm, whose walls scatter every phonon, it is 0.94 W/(m K), or 91% as much.", "At 600 K its phonons are strongly damped. Heat then also shifts their frequencies, which is left out, and can change the value by a third or more.", "A separate calculation of its harmonic spectrum, by frozen waves, found no imaginary mode at its own wavevectors."]}, "run_times": {"this_property": ["Drawing of randomly displaced supercells: 1 s on 4 vCPUs (Intel Xeon).", "r²SCAN single point, 82 runs: from 18 s (24 atoms, 60 k-points) to 73 s (40 atoms, 80 k-points) on 16 vCPUs (AMD EPYC), summing to 42 min.", "phono3py and FourPhonon, phonon Boltzmann transport with three-phonon scattering and randomly sampled four-phonon processes, after a fit of force constants to given forces (8 atoms, 1,573 three-phonon q-points): 3.2 min on 16 vCPUs (Intel Xeon).", "Together these used 12 vCPU-hours."]}}